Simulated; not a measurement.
{"material": "Ni₃Sb on β-Ga₂O₃(100)", "family": "contacts to zinc oxide and gallium oxide", "design": {"semiconductor": "beta-Ga2O3", "face": "(100)", "contact": "Ni3Sb"}, "name": "Ni₃Sb on β-Ga₂O₃(100)", "semiconductor": "beta-Ga2O3", "semiconductor_face": "(100)", "contact": "Ni3Sb", "contact_structure": "relaxed from COD 1537947", "contact_space_group": "Pmmn", "spin": "none, so any magnetic order is left out", "terminating_element": null, "segregated_element": null, "method": "Periodic cells of alternating semiconductor and contact, each with two interfaces and its own orientation of the contact, which takes the strain. The learned potential PET-MAD chose each cell's endings and arrangement. The DFT code then relaxed all but the semiconductor's middle in r²SCAN (PAW, 480 eV). A barrier joins r²SCAN's Fermi level to the bulk's HSE06 band edges through the electrostatic potential in that middle. It and the interface energy are means of the cell's two interfaces. The interface energy is against the bulk semiconductor and the strained contact, whose strain energy is the learned potential's, at the chemical potentials given, which are in the middle of any range that is left free, and against the pure element for any added atoms. That with no reservoir has each cell at the potentials that favour it least, of those that the two crystals allow. A relaxation has settled once its forces are under 0.12 eV/Å and the next step promises under 0.03 eV, or once they are under 0.35 eV/Å and two steps have gained under 0.03 eV.", "check_against_measurements": {"summary": "This method failed its comparison with measurements on such contacts. Against published electron barriers of 28 contacts on ZnO and β-Ga₂O₃, it was 0.57 eV off (root mean square), and 0.28 eV too low on average. The difference between two contacts was 0.75 eV off, which is worse than the 0.25 eV of predicting none, as it makes barriers vary with the metal far more than measured ones do. Compounds and interface energies are unchecked. That comparison came before the search was made to favour stoichiometric faces, and a rerun of most of its cases was still worse than predicting none. The calculated gaps of ZnO and β-Ga₂O₃ are only 2.50 and 4.19 eV, against a measured 3.35 (as quoted in Allen's thesis, University of Canterbury, 2008) and 4.88 (as quoted by Mock et al., Physical Review B 96, 245205, 2017), so hole barriers are probably too low. So these values are this method's, and aren't known to be a real contact's.", "properties": {}}, "notes": ["every interface is clean and at 0 K; the search lets the outer 3 to 4 Å of each crystal mix, which for a reactive metal can take up most or all of the contact, as that may be only 11 Å thick", "the search is short and can miss the lowest arrangement, and the barriers have no image lowering or band bending", "the k-mesh is shifted to leave out the zone's centre, so states at a band's very edge aren't sampled; a negative barrier means that the Fermi level lies in the band, and its size is rough", "in choosing the cells, any more or less O than a stoichiometric face has was priced at whichever end of the semiconductor's range of chemical potentials favours it least"], "caution": "Some of these results are doubtful; see the notes after them.", "electron_barrier_eV": 0.89, "hole_barrier_eV": 3.3, "hse06_band_gap_eV": 4.19, "interface_energy_J_per_m2": 1.1, "interface_energy_with_no_reservoir_J_per_m2": 1.32, "values_are": "means over the cells", "cells_without_a_result": 0, "barrier_standard_error_eV": 0.19, "barrier_standard_error_is": "from the 0.27 eV by which such a contact's cells usually scatter", "chemical_potentials_against_the_elements_eV": {"Ga": -2.61, "O": -1.74, "Ni": -0.07, "Sb": -0.2}, "cells": [{"contact_face": "(111)", "contact_strains_percent": [-1.1, -5.3], "area_angstrom2": 35.3, "formula": "Ga32Ni25O48Sb14", "electron_barrier_eV": 0.92, "hole_barrier_eV": 3.27, "interface_energy_J_per_m2": 1.04, "k_mesh": [6, 6, 1], "largest_force_eV_per_angstrom": 0.066, "relaxation_settled": true, "thickest_mixed_layer_angstrom": 0.0, "contact_atoms": 39, "contact_atoms_over_3.6_angstrom_from_the_semiconductors": 36, "structure_from_the_learned_potential": {"lattice_angstrom": [[-6.077, 0.0, 0.0], [-3.038, -5.808, 0.0], [-1.109, -1.125, 41.842]], "species": ["Ni", "Sb", "Ni", "Ni", "Ni", "Ni", "Sb", "Ni", "Sb", "Sb", "Sb", "O", "O", "O", "O", "Ga", "Ga", "Ga", "Ga", "O", "O", "O", "O", "Ga", "Ga", "Ga", "Ga", "O", "O", "O", "O", "O", "O", "O", "O", "Ga", "Ga", "Ga", "Ga", "O", "O", "O", "O", "Ga", "Ga", "Ga", "Ga", "O", "O", "O", "O", "O", "O", "O", "O", "Ga", "Ga", "Ga", "Ga", "O", "O", "O", "O", "Ga", "Ga", "Ga", "Ga", "O", "O", "O", "O", "O", "O", "O", "O", "Ga", "Ga", "Ga", "Ga", "O", "O", "O", "O", "Ga", "Ga", "Ga", "Ga", "O", "O", "O", "O", "Sb", "Sb", "Sb", "Ni", "Ni", "Sb", "Ni", "Ni", "Ni", "Ni", "Sb", "Ni", "Ni", "Sb", "Ni", "Ni", "Ni", "Ni", "Sb", "Ni", "Ni", "Sb", "Ni", "Ni", "Ni", "Ni", "Sb", "Ni"], "cartesian_positions_angstrom": [[-1.112, -0.138, -17.744], [-6.136, -4.376, -17.48], [-2.647, -4.096, -17.109], [-4.585, -2.527, -16.826], [-7.04, -2.276, -16.335], [-3.012, -0.766, -16.1], [-5.533, -0.383, -15.668], [-4.561, -4.69, -15.416], [-2.87, -2.948, -14.745], [-6.043, -3.047, -14.058], [-2.97, -0.067, -13.668], [-4.552, -4.13, -11.013], [-7.601, -4.125, -11.0], [-1.525, -1.598, -10.987], [-4.551, -1.603, -10.969], [-6.076, -2.857, -10.73], [-3.039, -2.869, -10.705], [-4.556, -5.761, -10.08], [-7.594, -5.76, -10.077], [-3.039, -5.749, -9.035], [-6.074, -5.745, -9.033], [-6.076, -2.896, -8.837], [-3.038, -2.898, -8.823], [-4.56, -2.861, -7.797], [-1.515, -2.862, -7.796], [-6.077, -0.042, -7.06], [-3.038, -0.044, -7.059], [-4.558, -1.241, -6.97], [-1.517, -1.242, -6.969], [-7.594, -4.465, -6.876], [-4.558, -4.464, -6.876], [-3.038, -5.65, -5.054], [-6.076, -5.651, -5.053], [-3.038, -3.038, -4.931], [-6.076, -3.038, -4.931], [-7.596, -4.247, -4.864], [-4.557, -4.247, -4.864], [-6.076, -1.428, -4.054], [-3.038, -1.428, -4.054], [-4.557, -1.385, -3.02], [-1.519, -1.385, -3.02], [-7.596, -4.382, -2.931], [-4.557, -4.382, -2.931], [-6.076, -4.339, -1.897], [-3.038, -4.339, -1.897], [-4.557, -1.52, -1.087], [-1.519, -1.52, -1.087], [-3.038, -2.729, -1.02], [-6.076, -2.729, -1.02], [-3.038, -0.118, -0.913], [-6.076, -0.118, -0.913], [-4.557, -1.303, 0.913], [-1.519, -1.303, 0.913], [-7.596, -4.5, 1.02], [-4.557, -4.5, 1.02], [-6.076, -5.709, 1.087], [-3.038, -5.709, 1.087], [-4.557, -2.89, 1.897], [-1.519, -2.89, 1.897], [-3.038, -2.847, 2.931], [-6.076, -2.847, 2.931], [-3.038, -0.036, 3.02], [-6.076, -0.036, 3.02], [-4.557, -5.802, 4.054], [-7.596, -5.802, 4.054], [-3.038, -2.982, 4.864], [-6.076, -2.982, 4.864], [-7.596, -4.192, 4.931], [-4.557, -4.192, 4.931], [-1.519, -1.58, 5.055], [-4.558, -1.578, 5.054], [-6.075, -2.767, 6.877], [-3.04, -2.767, 6.877], [-3.038, -0.182, 6.97], [-6.079, -0.182, 6.972], [-4.559, -1.378, 7.06], [-1.521, -1.381, 7.06], [-6.069, -4.369, 7.796], [-3.043, -4.369, 7.798], [-7.594, -4.337, 8.82], [-4.557, -4.336, 8.842], [-1.522, -1.483, 9.033], [-4.557, -1.488, 9.033], [-6.078, -1.467, 10.077], [-3.039, -1.467, 10.082], [-7.596, -4.366, 10.698], [-4.558, -4.357, 10.737], [-3.03, -5.631, 10.976], [-6.082, -5.632, 10.984], [-3.029, -3.1, 11.009], [-6.091, -3.099, 11.006], [-4.539, -4.591, 13.869], [-1.364, -1.747, 14.031], [-4.249, -1.76, 15.009], [-0.028, -0.152, 15.4], [-5.636, -5.842, 15.741], [-7.559, -4.149, 16.016], [-4.146, -3.899, 16.355], [-6.107, -2.312, 16.753], [-2.585, -2.129, 17.172], [-4.504, -0.508, 17.431], [-1.041, -0.257, 17.853], [-6.042, -4.49, 18.085], [-2.491, -4.255, 18.527], [-4.466, -2.662, 18.826], [-7.068, -2.44, 19.19], [-2.935, -0.827, 19.5], [-5.49, -0.602, 19.92], [-4.395, -4.803, 20.215], [-6.99, -4.58, 20.59], [-2.875, -2.99, 20.873], [-5.419, -2.746, 21.31], [-1.301, -1.162, 21.597], [-3.899, -0.936, 21.966], [-2.798, -5.142, 22.256], [-5.373, -4.914, 22.671], [-7.301, -3.312, 23.01], [-3.814, -3.087, 23.346], [-5.791, -1.494, 23.654]]}, "structure_relaxed_in_r2scan": {"lattice_angstrom": [[-6.077, 0.0, 0.0], [-3.038, -5.808, 0.0], [-1.027, -1.108, 41.946]], "species": ["Ni", "Sb", "Ni", "Ni", "Ni", "Ni", "Sb", "Ni", "Sb", "Sb", "Sb", "O", "O", "O", "O", "Ga", "Ga", "Ga", "Ga", "O", "O", "O", "O", "Ga", "Ga", "Ga", "Ga", "O", "O", "O", "O", "O", "O", "O", "O", "Ga", "Ga", "Ga", "Ga", "O", "O", "O", "O", "Ga", "Ga", "Ga", "Ga", "O", "O", "O", "O", "O", "O", "O", "O", "Ga", "Ga", "Ga", "Ga", "O", "O", "O", "O", "Ga", "Ga", "Ga", "Ga", "O", "O", "O", "O", "O", "O", "O", "O", "Ga", "Ga", "Ga", "Ga", "O", "O", "O", "O", "Ga", "Ga", "Ga", "Ga", "O", "O", "O", "O", "Sb", "Sb", "Sb", "Ni", "Ni", "Sb", "Ni", "Ni", "Ni", "Ni", "Sb", "Ni", "Ni", "Sb", "Ni", "Ni", "Ni", "Ni", "Sb", "Ni", "Ni", "Sb", "Ni", "Ni", "Ni", "Ni", "Sb", "Ni"], "cartesian_positions_angstrom": [[-1.135, -0.135, -17.824], [-6.156, -4.372, -17.556], [-2.657, -4.089, -17.188], [-4.59, -2.511, -16.921], [-7.034, -2.302, -16.381], [-2.98, -0.78, -16.185], [-5.536, -0.401, -15.758], [-4.539, -4.673, -15.505], [-2.864, -2.954, -14.798], [-6.034, -3.026, -14.091], [-2.988, -0.043, -13.78], [-4.549, -4.126, -10.964], [-7.603, -4.123, -10.948], [-1.52, -1.605, -10.934], [-4.55, -1.609, -10.921], [-6.075, -2.863, -10.724], [-3.036, -2.869, -10.695], [-4.556, -5.763, -10.067], [-7.594, -5.763, -10.064], [-3.038, -5.75, -9.006], [-6.074, -5.748, -9.006], [-6.075, -2.894, -8.818], [-3.038, -2.893, -8.802], [-4.561, -2.858, -7.793], [-1.514, -2.859, -7.794], [-6.076, -0.043, -7.055], [-3.037, -0.046, -7.055], [-4.558, -1.243, -6.946], [-1.517, -1.244, -6.946], [-7.594, -4.465, -6.86], [-4.558, -4.464, -6.86], [-3.038, -5.644, -5.035], [-6.076, -5.645, -5.035], [-3.038, -3.038, -4.931], [-6.076, -3.038, -4.931], [-7.596, -4.247, -4.864], [-4.557, -4.247, -4.864], [-6.076, -1.428, -4.054], [-3.038, -1.428, -4.054], [-4.557, -1.385, -3.02], [-1.519, -1.385, -3.02], [-7.596, -4.382, -2.931], [-4.557, -4.382, -2.931], [-6.076, -4.339, -1.897], [-3.038, -4.339, -1.897], [-4.557, -1.52, -1.087], [-1.519, -1.52, -1.087], [-3.038, -2.729, -1.02], [-6.076, -2.729, -1.02], [-3.038, -0.118, -0.913], [-6.076, -0.118, -0.913], [-4.557, -1.303, 0.913], [-1.519, -1.303, 0.913], [-7.596, -4.5, 1.02], [-4.557, -4.5, 1.02], [-6.076, -5.709, 1.087], [-3.038, -5.709, 1.087], [-4.557, -2.89, 1.897], [-1.519, -2.89, 1.897], [-3.038, -2.847, 2.931], [-6.076, -2.847, 2.931], [-3.038, -0.036, 3.02], [-6.076, -0.036, 3.02], [-4.557, -5.802, 4.054], [-7.596, -5.802, 4.054], [-3.038, -2.982, 4.864], [-6.076, -2.982, 4.864], [-7.596, -4.192, 4.931], [-4.557, -4.192, 4.931], [-1.52, -1.586, 5.035], [-4.558, -1.584, 5.034], [-6.075, -2.767, 6.86], [-3.042, -2.767, 6.86], [-3.037, -0.178, 6.944], [-6.081, -0.178, 6.945], [-4.559, -1.375, 7.052], [-1.521, -1.38, 7.053], [-6.069, -4.372, 7.794], [-3.049, -4.371, 7.795], [-7.597, -4.338, 8.796], [-4.559, -4.341, 8.83], [-1.522, -1.483, 9.002], [-4.558, -1.489, 9.001], [-6.078, -1.473, 10.057], [-3.041, -1.473, 10.062], [-7.599, -4.37, 10.683], [-4.559, -4.368, 10.745], [-3.026, -5.635, 10.928], [-6.094, -5.634, 10.933], [-3.028, -3.108, 10.957], [-6.091, -3.109, 10.952], [-4.584, -4.584, 13.895], [-1.31, -1.767, 14.107], [-4.282, -1.759, 15.012], [-0.033, -0.1, 15.424], [-5.666, -5.866, 15.749], [-7.587, -4.136, 16.093], [-4.211, -3.888, 16.383], [-6.163, -2.287, 16.734], [-2.606, -2.13, 17.22], [-4.526, -0.513, 17.454], [-1.052, -0.244, 17.878], [-6.052, -4.483, 18.128], [-2.503, -4.252, 18.575], [-4.477, -2.65, 18.851], [-7.06, -2.435, 19.206], [-2.932, -0.817, 19.511], [-5.483, -0.586, 19.951], [-4.394, -4.779, 20.261], [-6.965, -4.566, 20.63], [-2.854, -2.983, 20.887], [-5.402, -2.723, 21.354], [-1.286, -1.147, 21.615], [-3.867, -0.925, 21.969], [-2.762, -5.13, 22.266], [-5.325, -4.902, 22.719], [-7.262, -3.289, 23.055], [-3.763, -3.066, 23.366], [-5.744, -1.456, 23.674]]}}, {"contact_face": "(111)", "contact_strains_percent": [-1.1, -5.3], "area_angstrom2": 35.3, "formula": "Ga32Ni24O48Sb12", "electron_barrier_eV": 0.86, "hole_barrier_eV": 3.33, "interface_energy_J_per_m2": 1.15, "rough_electron_barriers_at_the_semiconductors_upper_and_lower_faces_from_the_field_in_its_middle_eV": [0.79, 0.92], "k_mesh": [6, 6, 1], "largest_force_eV_per_angstrom": 0.057, "relaxation_settled": true, "thickest_mixed_layer_angstrom": 0.0, "contact_atoms": 36, "contact_atoms_over_3.6_angstrom_from_the_semiconductors": 31, "structure_from_the_learned_potential": {"lattice_angstrom": [[-6.077, 0.0, 0.0], [-3.038, -5.808, 0.0], [-1.461, -2.004, 40.121]], "species": ["Ni", "Sb", "Ni", "Ni", "Ni", "Ni", "Sb", "Ni", "Sb", "Sb", "Sb", "O", "O", "O", "O", "Ga", "Ga", "Ga", "Ga", "O", "O", "O", "O", "Ga", "Ga", "Ga", "Ga", "O", "O", "O", "O", "O", "O", "O", "O", "Ga", "Ga", "Ga", "Ga", "O", "O", "O", "O", "Ga", "Ga", "Ga", "Ga", "O", "O", "O", "O", "O", "O", "O", "O", "Ga", "Ga", "Ga", "Ga", "O", "O", "O", "O", "Ga", "Ga", "Ga", "Ga", "O", "O", "O", "O", "O", "O", "O", "O", "Ga", "Ga", "Ga", "Ga", "O", "O", "O", "O", "Ga", "Ga", "Ga", "Ga", "O", "O", "O", "O", "Sb", "Ni", "Sb", "Ni", "Ni", "Ni", "Ni", "Sb", "Ni", "Ni", "Sb", "Ni", "Ni", "Ni", "Ni", "Sb", "Ni", "Ni", "Sb", "Ni", "Ni", "Ni", "Ni", "Sb", "Ni"], "cartesian_positions_angstrom": [[-8.026, -5.568, -17.748], [-3.001, -1.332, -17.486], [-6.489, -1.608, -17.117], [-4.554, -3.179, -16.834], [-2.097, -3.428, -16.343], [-6.123, -4.943, -16.102], [-3.602, -5.322, -15.671], [-4.578, -1.02, -15.421], [-6.265, -2.761, -14.752], [-3.084, -2.657, -14.064], [-6.181, -5.641, -13.67], [-7.591, -4.128, -11.01], [-4.562, -4.124, -10.993], [-4.563, -1.597, -10.989], [-1.513, -1.603, -10.977], [-3.04, -2.872, -10.73], [-6.077, -2.863, -10.706], [-7.594, -5.762, -10.08], [-4.557, -5.764, -10.078], [-3.036, -5.748, -9.034], [-6.077, -5.75, -9.033], [-3.037, -2.894, -8.836], [-6.076, -2.895, -8.825], [-1.522, -2.861, -7.796], [-4.553, -2.862, -7.796], [-6.076, -0.044, -7.059], [-3.039, -0.042, -7.059], [-1.52, -1.241, -6.969], [-4.556, -1.242, -6.969], [-7.597, -4.464, -6.876], [-4.556, -4.465, -6.877], [-3.038, -5.65, -5.054], [-6.076, -5.649, -5.054], [-3.038, -3.038, -4.931], [-6.076, -3.038, -4.931], [-7.596, -4.247, -4.864], [-4.557, -4.247, -4.864], [-6.076, -1.428, -4.054], [-3.038, -1.428, -4.054], [-4.557, -1.385, -3.02], [-1.519, -1.385, -3.02], [-7.596, -4.382, -2.931], [-4.557, -4.382, -2.931], [-6.076, -4.339, -1.897], [-3.038, -4.339, -1.897], [-4.557, -1.52, -1.087], [-1.519, -1.52, -1.087], [-3.038, -2.729, -1.02], [-6.076, -2.729, -1.02], [-3.038, -0.118, -0.913], [-6.076, -0.118, -0.913], [-4.557, -1.303, 0.913], [-1.519, -1.303, 0.913], [-7.596, -4.5, 1.02], [-4.557, -4.5, 1.02], [-6.076, -5.709, 1.087], [-3.038, -5.709, 1.087], [-4.557, -2.89, 1.897], [-1.519, -2.89, 1.897], [-3.038, -2.847, 2.931], [-6.076, -2.847, 2.931], [-3.038, -0.036, 3.02], [-6.076, -0.036, 3.02], [-4.557, -5.802, 4.054], [-7.596, -5.802, 4.054], [-3.038, -2.982, 4.864], [-6.076, -2.982, 4.864], [-7.596, -4.192, 4.931], [-4.557, -4.192, 4.931], [-1.519, -1.578, 5.059], [-4.557, -1.578, 5.059], [-6.076, -2.768, 6.879], [-3.039, -2.768, 6.882], [-6.078, -0.182, 6.979], [-3.039, -0.184, 6.984], [-1.52, -1.382, 7.06], [-4.56, -1.381, 7.06], [-3.038, -4.368, 7.802], [-6.075, -4.368, 7.801], [-7.594, -4.333, 8.837], [-4.557, -4.331, 8.838], [-1.514, -1.491, 9.039], [-4.564, -1.493, 9.041], [-3.038, -1.47, 10.074], [-6.078, -1.472, 10.094], [-7.595, -4.362, 10.72], [-4.559, -4.361, 10.723], [-6.071, -5.624, 10.962], [-3.035, -5.628, 10.985], [-3.036, -3.105, 11.006], [-6.088, -3.103, 11.044], [-4.376, -1.292, 13.495], [-5.887, -3.183, 14.157], [-3.978, -4.759, 14.24], [-7.554, -4.954, 14.776], [-2.558, -0.635, 15.084], [-6.076, -0.957, 15.45], [-4.118, -2.563, 15.757], [-1.573, -2.766, 15.993], [-5.646, -4.345, 16.398], [-3.133, -4.597, 16.806], [-4.206, -0.39, 17.135], [-1.592, -0.612, 17.474], [-5.779, -2.211, 17.776], [-3.166, -2.439, 18.19], [-7.322, -4.03, 18.467], [-4.718, -4.256, 18.862], [-5.802, -0.036, 19.154], [-3.251, -0.279, 19.59], [-1.294, -1.869, 19.876], [-4.77, -2.093, 20.234], [-2.835, -3.694, 20.529], [-6.337, -3.92, 20.941], [-4.41, -5.523, 21.284], [-7.894, -5.752, 21.622], [-2.881, -1.535, 21.93]]}, "structure_relaxed_in_r2scan": {"lattice_angstrom": [[-6.077, 0.0, 0.0], [-3.038, -5.808, 0.0], [-1.518, -2.005, 40.234]], "species": ["Ni", "Sb", "Ni", "Ni", "Ni", "Ni", "Sb", "Ni", "Sb", "Sb", "Sb", "O", "O", "O", "O", "Ga", "Ga", "Ga", "Ga", "O", "O", "O", "O", "Ga", "Ga", "Ga", "Ga", "O", "O", "O", "O", "O", "O", "O", "O", "Ga", "Ga", "Ga", "Ga", "O", "O", "O", "O", "Ga", "Ga", "Ga", "Ga", "O", "O", "O", "O", "O", "O", "O", "O", "Ga", "Ga", "Ga", "Ga", "O", "O", "O", "O", "Ga", "Ga", "Ga", "Ga", "O", "O", "O", "O", "O", "O", "O", "O", "Ga", "Ga", "Ga", "Ga", "O", "O", "O", "O", "Ga", "Ga", "Ga", "Ga", "O", "O", "O", "O", "Sb", "Ni", "Sb", "Ni", "Ni", "Ni", "Ni", "Sb", "Ni", "Ni", "Sb", "Ni", "Ni", "Ni", "Ni", "Sb", "Ni", "Ni", "Sb", "Ni", "Ni", "Ni", "Ni", "Sb", "Ni"], "cartesian_positions_angstrom": [[-8.006, -5.574, -17.833], [-2.993, -1.334, -17.569], [-6.481, -1.621, -17.198], [-4.555, -3.199, -16.932], [-2.115, -3.401, -16.389], [-6.167, -4.928, -16.201], [-3.597, -5.313, -15.776], [-4.585, -1.045, -15.489], [-6.274, -2.756, -14.813], [-3.089, -2.687, -14.084], [-6.104, -5.664, -13.79], [-7.594, -4.123, -10.953], [-4.564, -4.119, -10.938], [-4.565, -1.601, -10.943], [-1.511, -1.606, -10.925], [-3.04, -2.87, -10.724], [-6.078, -2.864, -10.693], [-7.597, -5.764, -10.065], [-4.559, -5.764, -10.062], [-3.038, -5.749, -9.004], [-6.08, -5.752, -9.004], [-3.039, -2.889, -8.817], [-6.077, -2.891, -8.8], [-1.524, -2.858, -7.792], [-4.553, -2.858, -7.791], [-6.077, -0.046, -7.054], [-3.039, -0.044, -7.054], [-1.521, -1.243, -6.941], [-4.557, -1.244, -6.94], [-7.597, -4.464, -6.86], [-4.557, -4.464, -6.86], [-3.038, -5.644, -5.034], [-6.077, -5.643, -5.034], [-3.038, -3.038, -4.931], [-6.076, -3.038, -4.931], [-7.596, -4.247, -4.864], [-4.557, -4.247, -4.864], [-6.076, -1.428, -4.054], [-3.038, -1.428, -4.054], [-4.557, -1.385, -3.02], [-1.519, -1.385, -3.02], [-7.596, -4.382, -2.931], [-4.557, -4.382, -2.931], [-6.076, -4.339, -1.897], [-3.038, -4.339, -1.897], [-4.557, -1.52, -1.087], [-1.519, -1.52, -1.087], [-3.038, -2.729, -1.02], [-6.076, -2.729, -1.02], [-3.038, -0.118, -0.913], [-6.076, -0.118, -0.913], [-4.557, -1.303, 0.913], [-1.519, -1.303, 0.913], [-7.596, -4.5, 1.02], [-4.557, -4.5, 1.02], [-6.076, -5.709, 1.087], [-3.038, -5.709, 1.087], [-4.557, -2.89, 1.897], [-1.519, -2.89, 1.897], [-3.038, -2.847, 2.931], [-6.076, -2.847, 2.931], [-3.038, -0.036, 3.02], [-6.076, -0.036, 3.02], [-4.557, -5.802, 4.054], [-7.596, -5.802, 4.054], [-3.038, -2.982, 4.864], [-6.076, -2.982, 4.864], [-7.596, -4.192, 4.931], [-4.557, -4.192, 4.931], [-1.518, -1.585, 5.036], [-4.556, -1.585, 5.036], [-6.074, -2.765, 6.86], [-3.037, -2.766, 6.861], [-6.075, -0.179, 6.946], [-3.035, -0.18, 6.95], [-1.516, -1.379, 7.056], [-4.556, -1.378, 7.056], [-3.038, -4.371, 7.792], [-6.072, -4.371, 7.793], [-7.593, -4.336, 8.806], [-4.555, -4.329, 8.813], [-1.511, -1.484, 9.008], [-4.558, -1.484, 9.009], [-3.034, -1.467, 10.06], [-6.073, -1.469, 10.074], [-7.592, -4.362, 10.701], [-4.554, -4.359, 10.715], [-6.066, -5.616, 10.909], [-3.036, -5.62, 10.929], [-3.027, -3.107, 10.954], [-6.085, -3.106, 10.978], [-4.365, -1.317, 13.536], [-5.882, -3.2, 14.212], [-3.974, -4.77, 14.27], [-7.545, -4.958, 14.805], [-2.56, -0.636, 15.116], [-6.067, -0.965, 15.478], [-4.112, -2.551, 15.819], [-1.575, -2.764, 16.019], [-5.641, -4.329, 16.428], [-3.129, -4.605, 16.83], [-4.194, -0.391, 17.171], [-1.593, -0.591, 17.494], [-5.788, -2.195, 17.805], [-3.155, -2.451, 18.227], [-7.328, -4.048, 18.5], [-4.738, -4.248, 18.892], [-5.817, -0.022, 19.177], [-3.246, -0.283, 19.629], [-1.297, -1.872, 19.902], [-4.782, -2.078, 20.227], [-2.862, -3.688, 20.554], [-6.363, -3.917, 20.98], [-4.436, -5.531, 21.334], [-7.929, -5.754, 21.642], [-2.909, -1.554, 21.949]]}}], "notes_on_the_results": {"notes": ["the search could add or remove atoms at the chemical potentials given, as if from a reservoir, and the interface energy includes what that gained; had the two crystals been their only source, with pure elements left over, the same cells would give 1.32 J/m², or less if those elements reacted in turn", "the valence edge is the highest level on the k-mesh, without spin–orbit coupling, so the gap and the hole barrier may be a little over this method's converged values"]}, "run_times": ["structure search with the learned potential PET-MAD, 2 runs (116 to 119 atoms): 396 to 404 s each on 16 vCPUs (Intel Xeon).", "r²SCAN relaxation, 2 runs (116 to 119 atoms): 226 to 268 s each on 16 vCPUs (Intel Xeon).", "r²SCAN single point (119 atoms): 621 s on 16 vCPUs (AMD EPYC).", "r²SCAN single point (116 atoms): 248 s on 16 vCPUs (Intel Xeon)."]}